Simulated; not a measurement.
{"formula": "LaSbS2Br2", "space_group": "P2_1/c", "property": "the gap and the moments in a hybrid functional", "method": {"name": "a hybrid functional, starting from the crystal as relaxed in r²SCAN+rVV10", "program": "dft", "settings": {"hybrid": "r2SCANh"}, "run_in": "r²SCANh", "as_run": ["The DFT code calculated the crystal as relaxed in r²SCAN+rVV10, with no atom moved, in r²SCANh, which has 10% exact exchange at every range, with the rest of exchange and correlation from r²SCAN."], "in_general": "Bands and any moments are made self-consistent in the hybrid from the ground state's magnetic order, with atoms held and without spin–orbit coupling. The less a crystal screens, the more exact exchange it needs. In our tests against 125 nonmagnetic solids' measured gaps, HSE06 was mostly nearer where PBE0 gave under 5 eV, which averaged 0.5 too wide. PBE0 was nearer above. Beyond 6.5 eV both fell short. The DFT code gives the levels and the moments, and our own scripts find the band edges among them."}, "notes": ["The DFT code calculated the crystal as relaxed in r²SCAN+rVV10, with no atom moved, in r²SCANh, which has 10% exact exchange at every range, with the rest of exchange and correlation from r²SCAN."], "values": {"band_gap_by_r²SCANh_in_eV": 3.03}, "structure": {"cell": {"a": 8.796, "b": 9.226, "c": 17.235, "beta": 104.43}, "sites": [["La", "4e", 0.1125, 0.1307, 0.2354], ["La", "4e", 0.3775, 0.6239, 0.256], ["Sb", "4e", 0.2277, 0.6584, 0.9462], ["Sb", "4e", 0.2328, 0.0464, 0.9569], ["S", "4e", 0.0287, 0.6498, 0.4492], ["S", "4e", 0.1613, 0.6699, 0.8017], ["S", "4e", 0.1644, 0.0703, 0.8121], ["S", "4e", 0.4262, 0.6481, 0.4483], ["Br", "4e", 0.0532, 0.617, 0.1261], ["Br", "4e", 0.3375, 0.5668, 0.6573], ["Br", "4e", 0.3419, 0.1801, 0.6647], ["Br", "4e", 0.4223, 0.1208, 0.3685]], "relaxed_in": "r²SCAN+rVV10", "starting_structure": "a measured one from the Crystallography Open Database"}, "notes_on_the_results": {"notes": ["Band gap (r²SCANh): 3.03 eV, indirect, from a point near k = (0.47, 0.21, 0.14) to a point near k = (0.27, 0, −0.56). At their nearest, the two edges' k-points lie 0.22 Å⁻¹ apart. The least direct gap is 3.07 eV, at a point near k = (0.39, 0, −0.61). r²SCAN+rVV10's own gap is 2.45 eV, and its least direct gap is 2.49 eV. Here k is in the reciprocal axes of the conventional cell."]}, "run_times": {"this_calculation": ["r²SCANh single point with band energies (48 atoms, 4 k-points, bands at 9 k-points): 4.1 min on 32 vCPUs (Intel Xeon)."]}}